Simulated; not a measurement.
{"formula": "Ba4Hf3O10", "space_group": "I4/mmm", "property": "point defect", "of": {"defect": "La on Ba's site", "site": ["Ba", "4e", 0, 0, 0.2963]}, "method": {"name": "HSE06 supercell at one k-point, with the atoms held where r²SCAN left them after a search in PBEsol, and corrected for its size", "program": "VASP 6.6.1, with our DFT code for the band gap and the permittivities, and pydefect 0.10.1 for the correction", "known_error": "Twenty donors' levels were 0.13 eV from measured ones on average, but the eight deeper than 0.1 eV were 0.3 off and the worst 1.2."}, "notes": ["Charges from +1 to −1 were calculated, in a supercell of 85 atoms whose images lie 9.3 Å apart. There, at one mean-value k-point, away from Γ, VASP relaxed nine defect structures with PBEsol, and then, with r²SCAN, the best at each charge that the defect held. A relaxation stops, often at its first step in the second functional, once it is predicted to gain under 4 meV more in the first or 8 meV in the second, and that gain is counted. One that runs out of steps may have up to 50 meV left. The size correction (after Kumagai and Oba) uses a static permittivity of 24 to 35 by axis. Of two sites it is on the one that is lowest at a charge of +1, by 0.31 eV in PBEsol. Its other charges were started only there, and on another site its levels may differ.", "Where La has a partly filled d or f shell, its levels are less sure, since its structures and spins are r²SCAN's, and a hybrid too can misplace such a shell.", "Only the nearest neighbours are listed, so longer bonds may be left out.", "The remaining notes are on the crystal's structure and ground state.", "The gap in r²SCAN is typically 20 to 30% too narrow, by our tests."], "caution": "Some of these results are doubtful; see the notes after them.", "structure": {"cell": {"a": 4.175, "c": 30.163}, "sites": [["Ba", "4e", 0, 0, 0.2963], ["Ba", "4e", 0, 0, 0.4312], ["Hf", "2a", 0, 0, 0], ["Hf", "4e", 0, 0, 0.1394], ["O", "4c", 0, 0.5, 0], ["O", "4e", 0, 0, 0.0693], ["O", "4e", 0, 0, 0.2082], ["O", "8g", 0, 0.5, 0.1386]], "relaxed_in": "r²SCAN", "starting_structure": "a calculated one from the Alexandria database"}, "values": {"host_band_gap_eV": 5.19, "stable_charges": null, "transition_levels": [{"charges": "+1/0", "above_valence_band_eV": null, "below_conduction_band_eV": null}]}, "ground_state": {"method": "r²SCAN", "program": "our DFT code", "energy_above_hull_meV_per_atom": 0, "magnetic_order": "none"}, "notes_on_the_results": {"notes": ["VASP then ran HSE06 on three of the defect's structures and on the perfect cell, with the atoms held. Those are the states that were stable in r²SCAN or might become so, and the hybrid hasn't tested any other charge. The valence-band top is the perfect cell's highest level, moved by r²SCAN's step from its k-point to the true top, and the gap of 5.2 eV is HSE06's by our DFT code. These values leave out spin–orbit coupling, which narrows the ground state's gap by 0.04 eV.", "The study in r²SCAN has these doubts. At a charge of 0 the electron settles on La, whose empty 4f levels r²SCAN puts too low, so that charge's energy and levels aren't settled. The hybrid ran only on its structures, so a level beside a charge of 0 isn't settled here either.", "As the Fermi level rises through the gap, the defect's charge seems to go from +1 to 0. (+1/0) isn't settled: at a charge of 0, the study in r²SCAN, with self-interaction taken out, traps its electron, and the hybrid binds it less than that study does, and by under 0.6 eV if at all, on a structure from that study. It isn't known whether the defect can turn negative.", "Counting from the valence-band top, the study from r²SCAN's energies, in the same gap, has (+1/0) at 4.57 eV. That study's energy at a charge of 0 isn't plain r²SCAN's, whose self-interaction tends to spread a carrier. The trapped electron's energy is taken from its orbital, as calculated in the same structure without that carrier. Not all of that study's levels are settled.", "At a charge of +1, it has 9 O at 2.58 to 2.86 Å, where Ba had 9 O at 2.66 to 2.96 Å.", "With self-interaction taken out, the study in r²SCAN traps an electron 0.62 eV from the conduction-band bottom, at a charge of 0. Methods can differ by half an eV or more on such a carrier, even on one structure.", "These further numbers aren't settled. A state at a charge of 0 isn't counted, since a carrier is bound less than in r²SCAN with its self-interaction taken out. If it is counted, then by HSE06's own states, at +1 and 0, (+1/0) lies 0.15 eV below the conduction-band bottom.", "No starting structure put a second electron into the first one's distortion, so a state with two may lie lower than any here, which would deepen its level or add one.", "HSE06 often makes so wide a gap too narrow, by a few tenths of an eV or, in the widest, by over 2 eV, so levels may lie further from one edge or both than is given, and one just inside the true gap may be missed."]}, "run_times": {"this_property": ["Our DFT code, r²SCAN single point (17 atoms, 49 k-points): 12 s on 4 vCPUs (AMD EPYC).", "Our DFT code, HSE06 single point with band energies (17 atoms, 25 k-points, bands at 3 k-points): 51 s on 16 vCPUs (AMD EPYC).", "Our DFT code, r²SCAN single point with band energies (17 atoms, 81 k-points, bands at 4 k-points): 15 s on 4 vCPUs (AMD EPYC).", "Our DFT code, r²SCAN DFPT Γ-point phonons, permittivity and Born charges with their ground state (17 atoms, 49 k-points, further k-points of its own for the field's response): 48 s on 16 vCPUs (AMD EPYC).", "pydefect, finite-size charge corrections, 16 runs: 2 to 6 s each on 4 vCPUs (AMD EPYC), summing to 49 s.", "Its runs, timed or not, include those on the perfect crystal, and the semilocal search for the defect's structures."]}}